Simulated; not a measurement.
{"film": "amorphous In–Ga–Zn oxide (In:Ga:Zn = 2:1:2)", "defect": "one added O", "series": "Added O atoms in amorphous In–Ga–Zn oxide (In:Ga:Zn = 2:1:2), from site to site", "method": "Plane-wave PAW DFT in our DFT code, at the one k-point (¼, ¼, ¼) and at the film's own fixed lattice. r²SCAN found the structures, with the middle of a smooth cutoff at 330 eV in the searches and then at 540 eV. HSE06, DD-PBE0 and HISS are single points at those structures, at 510 eV. DD-PBE0 has 1/ε∞ = 0.265 of exact exchange, by the film's calculated ε∞, and HISS is a double range-separated hybrid. An even number of electrons was relaxed without spin, and then tested for a lower magnetic state in r²SCAN, but in the hybrids only at a peroxide's saddles with a narrow gap. \"HSE06, relaxed\" is no single point, but has each structure converged again in HSE06. At each charge DFT relaxed starting structures about the site. Where a first round of those gave a form of the wanted sort, with an even number of electrons, a learned potential proposed more. The lowest form of that sort was taken, which needn't be the lowest in the cell. Where hops were searched, it then settled, step by step, into any lower minimum that it reaches with its charge kept, either over less than 0.2 eV or, if that minimum is no hop away, by a way no higher than its lowest hop. The film wasn't annealed about it. At −2 the added O is an oxide ion like the rest, and is taken to be the one that is left over when all O are matched to the perfect film's sites by the least movement. At 0 two O are bonded, as a peroxide. The first starts lay within about 3.5 Å of the chosen O, and were followed wherever they relaxed to. The charge −1, which has one hole within 4.2 Å of the added O, was searched from their forms. A single hole counts as trapped if two atoms have at least 0.45 of its spin in r²SCAN, by Hirshfeld's moments. r²SCAN tends to spread a hole, and to distort the film too little about it. It may find none where a hybrid would, and the hybrids' single points may bind one too weakly. That, or a missed form, would make the correlation energy U too low. So a hole was also relaxed in HSE06 directly, with the metals pushed back from one O near the defect, and the spin set there. It began from r²SCAN's lowest minimum, or from the form with no hole, and r²SCAN's starts may include its result. In \"HSE06, relaxed\", levels and comparisons between sites take the lower of the two forms, unless that hole went over 4.2 Å away. Where it's over 0.1 eV the lower, those comparisons leave out the other methods' values that involve this charge, as a film's means always do. They leave out those values in every method where HSE06's hole didn't stay at the defect, and r²SCAN's lies over 0.2 eV above one that spread or went elsewhere. A formation energy has the Fermi level at the same method's conduction edge, counts O from ½O₂ at rest, and has Kumagai and Oba's correction for a charge's images. A level (q/q′) is the Fermi level at which those charges' lowest forms tie. Unless they say otherwise, levels are counted from the same method's conduction edge in the perfect cell, with its atoms at rest, so a positive one is in the band. The valence edge is that cell's highest filled level, and a level under it means that the holes would rather be in the band. Two charges' forms may lie at different places, and what is calculated from both then includes the energy of that move. The edges are from a 2×2×2 mesh through Γ. Electrons that spread over more than a quarter of the atoms are the band's, and give no value. Atoms' charges and spins, lengths and harmonic wavenumbers are r²SCAN's, the last with all but the defect's own atoms held. A free energy adds the ideal gases, those atoms' modes and an O₂'s spin states, less the chosen O's three modes for each O of the film that those atoms include or replace, and no other change in the film's vibrations or edges. To see whether the glass itself had relaxed, each of r²SCAN's forms was undone and relaxed, which can miss a gain. A form one hop away wasn't, and may include one. It's the end of a hop that was recorded, and others may end lower. In, Ga and Zn count as bonded to O, F or N within 2.65, 2.35 and 2.5 Å, and to Cl within 0.35 more. Two anions are bonded within 2.1 Å, or 2.3 with Cl. A metal's count of O leaves out an added O₂. Its bond to O is broken or made if it passes that length by 0.15 Å on both sides. Coordinates are in Å from the middle of the defect's anions, or from the O that has most of a lone hole, as are a form's distances to the chosen site and to other forms. The film's change leaves out any atom that is added or taken out, with its bonds.", "film's_making": "The film is modelled by 7 cubic, periodic and stoichiometric cells of 161 atoms, with no surface and no hydrogen of their own. A learned potential cooled each from a melt, at 10 K/ps from 1,900 to 700 K, at no pressure. 1 more of this film's cells was dropped for beginning to crystallise. r²SCAN relaxed the cells to zero pressure, though a cube keeps a shear stress of about 1 GPa, and aged them: it put a vacancy (neutral, and +2) or a proton at each O, or a hydride beside each metal atom, relaxed, undid that and relaxed again, and kept any form that was over 0.04 eV lower with no O–O or metal–metal bond. A wider search can still find lower ones. A sputtered or ALD film isn't made so, and its structure may differ.", "known_errors": "At 30 sites of ten such defects in three compositions, r²SCAN's search was repeated with up to twice the starts and other random shakes. Of their 55 forms, 51 kept their energy within 0.05 eV. The other four differed by 0.3 to 0.5 eV (20 to 35% of r²SCAN's mean gap), two each way, so a search can miss a lower form. In cells four times as large, relaxed again in r²SCAN at the lower cutoff and with no new search, 55 formation energies moved by 0.13 eV, and 39 levels by 0.12 (root mean squares; both about 9% of that gap). Those of charged added O, of two holes and of two trapped electrons moved by up to 0.5. At the same structures, 16 r²SCAN levels differed in VASP by 0.04 eV, and 47 formation energies by 0.08 (root mean squares; 3 and 6% of that gap). From each method's conduction edge, 27 two-electron levels of added O, and of N, F or Cl in an O's place, lay on average 0.60 eV higher in r²SCAN than in the RPA with G₀W₀'s edge, and 0.42 higher in HSE06 (20 and 14% of G₀W₀'s gap). DD-PBE0's and HISS's differed from the RPA's by 2 and 4% of it (root mean squares).", "lab_check": "No energy or level of this defect in an amorphous film was compared with a measurement, so those and their trends with composition are unchecked. We found no sound measured energy of a peroxide of In, Ga or Zn. In crystals, the enthalpies of making Li₂O₂, SrO₂ and BaO₂ from their metals' oxides and O₂ were compared with measured ones, at 298 K and with r²SCAN's harmonic modes. HSE06's were too high by 0.29 eV for each added O (a root mean square; 49% of their size), which misses our bar of 0.2 eV, DD-PBE0's by 49%, HISS's by 41% and r²SCAN's by 27%. HSE06's changes between metals were off by 17% of the measured changes, within our bar of 50%. HSE06's gap of amorphous InGaZnO₄ is 21% under measured ones, and DD-PBE0's and HISS's are 8 to 9% over.", "cell": {"atoms": "In28 Ga14 Zn28 O91", "side_Å": 12.69, "film's_density_g/cm³": 6.03}, "site": "cell 7, site 71, an O that was chosen at random, apart from its cell's others", "cell's_gap_eV": {"r²SCAN": 1.11, "HSE06": 2.23, "DD-PBE0": 3.07, "HISS": 3.14, "HSE06, relaxed": 2.27}, "calculated_static_permittivity_in_the_correction": 13.2, "charges": [{"charge": "0", "starting_structures": "54", "it_is": "a peroxide ion", "bonds": ["O–O at 1.473 Å"], "its_anions": [{"atom": "O", "its_metals_(and_how_many_O_each_has)": "Zn at 1.99 Å (4 O), Zn at 2.05 Å (4 O)", "Bader_charge_e": -0.7}, {"atom": "O", "its_metals_(and_how_many_O_each_has)": "Ga at 2.10 Å (5 O), In at 2.24 Å (6 O), Zn at 2.25 Å (5 O)", "Bader_charge_e": -0.73}], "from_the_chosen_site_Å": 3.0, "film's_change": {"furthest_move": "O by 0.80 Å", "move_over_0.5_Å": "1 O", "bonds_broken": "1 In–O"}, "atoms_within_3.5_Å_xyz": "O -0.67 0.27 0.15; O 0.67 -0.27 -0.15; Zn -1.86 -1.32 0.27; In 0.89 0.27 -2.31; Ga 1.13 -2.12 0.74; Zn -1.56 1.65 -1.08; Zn 2.41 0.92 0.65; O -0.59 -2.72 0.59; O 1.89 2.00 -1.13; O -0.14 -0.26 2.97; O 2.80 -0.97 0.83; O -1.09 2.99 0.18; O 1.44 2.29 1.69; O -1.23 0.96 -2.79; In -0.32 1.76 2.70; O 0.11 -1.56 -2.89; Zn 0.83 3.22 0.02; O -2.79 -0.35 1.78", "its_own_atoms'_wavenumbers_cm⁻¹": [896, 472, 393, 321, 303, 226], "formation_energy_eV": {"r²SCAN": 0.64, "HSE06": 0.85, "DD-PBE0": 0.84, "HISS": 0.78, "HSE06, relaxed": 0.84}, "to_add_for_a_free_energy_eV": {"against": "0.2 bar of O₂"}}, {"charge": "−1", "starting_structures": "16, of which 9 spread the hole over many atoms", "its_anions": [{"atom": "O", "its_metals_(and_how_many_O_each_has)": "Ga at 2.03 Å (5 O), Zn at 2.06 Å (5 O), In at 2.25 Å (6 O), In at 2.39 Å (5 O)", "Bader_charge_e": -1.11, "spin": 0.36}], "atoms_with_at_least_0.1_of_the_hole's_spin": [{"atom": "O", "its_metals_(and_how_many_O_each_has)": "Ga at 2.03 Å (5 O), Zn at 2.06 Å (5 O), In at 2.25 Å (6 O), In at 2.39 Å (5 O)", "Bader_charge_e": -1.11, "spin": 0.36, "is_the_defect's_own_atom": true}, {"atom": "O", "its_metals_(and_how_many_O_each_has)": "Zn at 1.84 Å (4 O), Zn at 1.88 Å (5 O), In at 2.03 Å (5 O)", "Bader_charge_e": -1.18, "spin": 0.14, "from_the_first_Å": 2.58, "is_the_defect's_own_atom": false}, {"atom": "O", "its_metals_(and_how_many_O_each_has)": "Ga at 1.98 Å (5 O), Zn at 1.98 Å (5 O), Zn at 2.03 Å (4 O), In at 2.21 Å (5 O)", "Bader_charge_e": -1.24, "spin": 0.12, "from_the_first_Å": 2.55, "is_the_defect's_own_atom": false}, {"atom": "O", "its_metals_(and_how_many_O_each_has)": "Ga at 1.90 Å (5 O), In at 2.16 Å (6 O), In at 2.19 Å (6 O), In at 2.21 Å (6 O)", "Bader_charge_e": -1.25, "spin": 0.11, "from_the_first_Å": 2.48, "is_the_defect's_own_atom": false}], "from_the_chosen_site_Å": 5.08, "film's_change": {"furthest_move": "O by 0.50 Å"}, "atoms_within_3.5_Å_xyz": "O 0.00 0.00 0.00; Ga -1.65 1.15 -0.23; Zn -0.08 -0.77 -1.91; In 0.70 1.71 1.29; In 0.55 -2.12 0.98; O -1.42 1.17 1.66; O -1.12 0.90 -2.11; O 0.67 -2.26 -1.04; O -0.53 2.81 -0.22; O -0.40 -1.47 2.61; Zn 0.19 2.45 -2.01; O 1.78 0.34 2.62; O -2.85 -1.25 0.89", "formation_energy_eV": {"r²SCAN": 0.14, "HSE06": 0.68, "DD-PBE0": 0.35, "HISS": 0.47, "HSE06, relaxed": 0.41}, "of_which_the_images'_correction_in_r²SCAN_eV": 0.1, "the_hole_as_it_relaxed_in_HSE06_directly,_with_that_method's_lengths_and_spins": {"its_anions": [{"atom": "O", "its_metals_(and_how_many_O_each_has)": "Ga at 2.07 Å (5 O), In at 2.17 Å (6 O), In at 2.44 Å (5 O), Zn at 2.50 Å (5 O)", "spin": 0.69}], "atoms_with_at_least_0.1_of_the_hole's_spin": [{"atom": "O", "its_metals_(and_how_many_O_each_has)": "Ga at 2.07 Å (5 O), In at 2.17 Å (6 O), In at 2.44 Å (5 O), Zn at 2.50 Å (5 O)", "spin": 0.69, "is_the_defect's_own_atom": true}, {"atom": "O", "its_metals_(and_how_many_O_each_has)": "Ga at 1.90 Å (5 O), In at 2.16 Å (6 O), In at 2.22 Å (6 O), In at 2.24 Å (6 O)", "spin": 0.22, "from_the_first_Å": 2.26, "is_the_defect's_own_atom": false}], "from_the_chosen_site_Å": 4.94, "from_the_other_charges'_forms_Å": {"0": 5.0, "−2": 1.0}, "film's_change": {"furthest_move": "O by 0.36 Å"}, "formation_energy_eV": {"HSE06, relaxed": 0.41}}}, {"charge": "−2", "starting_structures": "39", "it_is": "an oxide ion", "its_anions": [{"atom": "O", "its_metals_(and_how_many_O_each_has)": "Zn at 1.95 Å (4 O), Zn at 1.98 Å (4 O), Ga at 2.03 Å (5 O), In at 2.29 Å (6 O)", "Bader_charge_e": -1.29}], "from_the_chosen_site_Å": 4.99, "film's_change": {"furthest_move": "O by 1.32 Å", "move_over_0.5_Å": "7 O, 1 Zn and 1 In", "bonds_broken": "3 In–O and 3 Zn–O", "bonds_made": "2 In–O and 3 Zn–O"}, "atoms_within_3.5_Å_xyz": "O 0.00 0.00 0.00; Zn -0.01 -1.44 -1.31; Zn 0.43 1.60 -1.10; Ga -1.78 0.85 0.46; In 0.72 1.11 1.86; O -0.57 2.42 0.46; O -1.28 0.57 2.29; O -2.18 0.88 -1.39; O 1.04 -2.59 -0.23; O 2.20 2.19 -1.20; In 0.65 -2.88 1.70; O 0.96 -1.33 -3.09", "its_own_atoms'_wavenumbers_cm⁻¹": [564, 403, 343], "formation_energy_eV": {"r²SCAN": -0.67, "HSE06": -0.84, "DD-PBE0": -1.58, "HISS": -1.76, "HSE06, relaxed": -0.91}, "of_which_the_images'_correction_in_r²SCAN_eV": 0.38, "to_add_for_a_free_energy_eV": {"against": "0.2 bar of O₂"}}], "between_the_charges'_forms_in_r²SCAN_Å": {"0 and −1": 5.0, "0 and −2": 4.4, "−1 and −2": 0.9}, "levels_from_the_conduction_edge_eV": {"(0/−2)": {"r²SCAN": -0.65, "HSE06": -0.84, "DD-PBE0": -1.21, "HISS": -1.27, "HSE06, relaxed": -0.88}, "(0/−1)": {"r²SCAN": -0.5, "HSE06": -0.17, "DD-PBE0": -0.49, "HISS": -0.3, "HSE06, relaxed": -0.44}, "(−1/−2)": {"r²SCAN": -0.81, "HSE06": -1.52, "DD-PBE0": -1.93, "HISS": -2.24, "HSE06, relaxed": -1.32}}, "those_levels_over_the_valence_edge_eV": {"(0/−2)": {"r²SCAN": 0.46, "HSE06": 1.39, "DD-PBE0": 1.86, "HISS": 1.87, "HSE06, relaxed": 1.39}, "(0/−1)": {"r²SCAN": 0.61, "HSE06": 2.06, "DD-PBE0": 2.58, "HISS": 2.83, "HSE06, relaxed": 1.83}, "(−1/−2)": {"r²SCAN": 0.3, "HSE06": 0.72, "DD-PBE0": 1.14, "HISS": 0.9, "HSE06, relaxed": 0.95}}, "correlation_energy_U,_the_second_electron's_level_less_the_first's_eV": {"r²SCAN": -0.31, "HSE06": -1.35, "DD-PBE0": -1.44, "HISS": -1.94, "HSE06, relaxed": -0.88}, "stablest_of_these_charges_at_the_conduction_edge,_before_any_hop": {"r²SCAN": "−2", "HSE06": "−2", "DD-PBE0": "−2", "HISS": "−2", "HSE06, relaxed": "−2"}, "those_methods_agree_on_it": true, "notes": ["At charge −2, this is the form into which it settled while its hops were searched, 0.13 eV under the first search's lowest in r²SCAN."], "note_on_the_runs": "A run of rough relaxations has up to four, with the time of all and the steps of the longest.", "run_times": ["rough r²SCAN relaxations of a search, in our DFT code, 47 runs (161 to 162 atoms): 200 to 1,306 s each on 4 vCPUs (AMD EPYC, AMD EPYC 9755, Intel Xeon).", "relaxations with a learned potential, and not DFT, 2 runs (162 atoms): 6 s each on one shared H100.", "r²SCAN relaxation and single point, in our DFT code, 6 runs (161 to 162 atoms): 230 to 609 s each on 8 vCPUs (AMD EPYC, AMD EPYC 9755, Intel Xeon).", "single points in HSE06, DD-PBE0, HISS, with the search for lower states, in our DFT code, 5 runs (162 atoms): 37 to 121 s each on one H100.", "HSE06 relaxation and single point, in our DFT code, 7 runs (162 atoms): 22 to 76 s each on one H100.", "r²SCAN force constants by finite differences, in our DFT code, 4 runs (161 to 162 atoms): 158 to 337 s each on 8 vCPUs (AMD EPYC, AMD EPYC 9755).", "the molecule O₂ in each method, in our DFT code (2 atoms): 48 s on one H200.", "rough r²SCAN relaxations of a search, in our DFT code (161 atoms): 15 s on one H100.", "r²SCAN relaxation and single point, in our DFT code (161 atoms): 20 s on one H200.", "single points in HSE06, DD-PBE0, HISS, with the search for lower states, in our DFT code (161 atoms): 41 s on one H200.", "HSE06 relaxation and single point, in our DFT code (161 atoms): 20 s on one H200.", "single points in r²SCAN, HSE06, DD-PBE0, HISS, with the search for lower states, in our DFT code (161 atoms): 128 s on one H200.", "single points in HSE06, with the search for lower states, in our DFT code (161 atoms): 36 s on one H200."]}